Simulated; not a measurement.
{"material": "amorphous SiO₂/largely crystalline HfO₂ with an oxide layer of 75% Zr and 25% Y", "family": "dipole layers between amorphous silica and largely crystalline hafnia", "design": {"dopant": "Y", "codopant": "Zr", "share": 75}, "added_cations_1e14_per_cm2": {"Y": 1.81, "Zr": 5.44}, "method": "Learned potentials made this structure. NEP89 quenched the two films, and PET-MAD relaxed them, and then, with every mass set to 25 u, melted the middle of the stack at 5000 K, held it at 3200 K for 4.5 ps, cooled it to 1400 K in 9 ps and then to 100 K, and relaxed it. r²SCAN at 500 eV (PAW, Γ point, dipole correction) then relaxed it for up to 12 steps, towards 0.12 eV/Å. Atoms tagged 0 stayed where the potentials put them, and those tagged 2 moved as one body. The undoped stacks' and crystalline oxides' values were calculated beforehand in the DFT code, with the same PAW files. A threshold shift is the vacuum step of a blank, which is the same stack with a layer of HfO₂, less this stack's.", "check_against_measurements": "This method missed its check: for six elements, differences between mean shifts were 0.32 V off, where 0.25 was allowed and predicting no change gives 0.44. That supports a large change's direction, and not its size. The other quantities are unchecked. Measured with Y alone, in other stacks: −0.14 V for 0.1 nm of its oxide, and −0.22 V for 0.7 nm (Zheng et al., IEEE Transactions on Electron Devices, 2022). No measured shift was compared for Zr.", "limits": "There is no silicon channel, gate metal or fixed charge, and the layer was put at the interface by hand. The potentials have no explicit long-range electrostatics. PET-MAD's energies favour large dipoles more than r²SCAN's do, so it probably exaggerates differences between layers. The slab's free faces can set its gap. The melt's height is fixed by an assumed volume for each oxide, which the added thickness mostly repeats.", "note": "This is one small glass. Its step scatters from glass to glass by 0.6 to 1.2 V, depending on the layer, so only the mean of many is a prediction. A state's shares are as the DFT code divides it among the atoms, and another division would give other shares.", "zero_of_the_shifts": "The blank only adds HfO₂ to HfO₂, which should shift nothing, yet its vacuum step lies 0.26 ± 0.05 V from that of the stack with no layer, for an unknown cause. So the zero of these shifts is unsure by about that much, and those from the blank were mostly more negative than the measured ones. This layer's mean shift is negative from the blank and positive from the stack with no layer, so the calculation doesn't show which way it moves a threshold.", "threshold_shift_of_all_cells_V": {"mean": -0.12, "standard_error": 0.061, "cells": 127, "mean_from_the_stack_with_no_layer": 0.141}, "r2SCAN": {"vacuum_step_hafnia_less_silica_eV": -2.189, "slab_gap_eV": 3.172, "highest_filled_state_shares": {"O": 0.93, "Si": 0.07, "Hf": 0.0, "Y": 0.0, "Zr": 0.0}, "lowest_empty_state_shares": {"O": 0.43, "Si": 0.0, "Hf": 0.25, "Y": 0.01, "Zr": 0.3}, "threshold_shift_V": 1.455, "largest_force_left_eV_per_angstrom": 0.081, "dopants": {"Y": {"effective_coordination_number": 5.66, "oxygen_bond_angstrom": 2.312, "share_of_its_oxygens_on_Si": 0.25, "share_of_its_oxygens_on_Hf": 0.75}, "Zr": {"effective_coordination_number": 4.63, "oxygen_bond_angstrom": 2.037, "share_of_its_oxygens_on_Si": 0.65, "share_of_its_oxygens_on_Hf": 0.42}}, "Si_O_Si_bridges": 38, "oxygens_on_one_Si": 19, "O_O_bonds": 0}, "structure_from_the_learned_potentials": {"cell_angstrom": [10.5, 10.5, 29.0], "elements": "O O Si O O O O O O O Si O O O Si Si O O Si Si O O Si Si O O Si O Si Si O Si Si Si Si Si O Si Si O Si O Si O O O O O Si O O O O O O Si O O O O O O O Si O O Si O O O O O O Hf Hf Hf O O O Hf O O O O O Hf O O O Hf Hf Hf O O O Hf O O O O O Hf O O O O O O O Hf O O O O Hf O Hf O O Hf Hf O O O Hf O O O O O Hf O Hf Hf Hf Hf O Hf O O O Hf O Hf Y O Zr O Zr O Zr O Zr Zr O O O Y O O O O O O O O Zr", "tags": "10100010110100101111011010000011100011111111101011110000100000100001011122112221211122111112122221211212212122121111121221112222222111121112222111111111111111111111111", "positions_angstrom": [[8.5, 8.568, 10.005], [10.096, 2.97, 5.983], [0.188, 10.41, 11.097], [10.276, 7.886, 8.106], [8.275, 9.634, 7.463], [0.673, 5.413, 7.224], [8.052, 5.288, 10.381], [6.567, 9.819, 5.318], [1.229, 6.169, 9.597], [9.35, 0.797, 10.876], [7.968, 6.648, 6.332], [6.839, 4.376, 12.946], [10.433, 0.871, 7.527], [6.603, 4.826, 8.324], [7.416, 0.978, 15.708], [10.237, 1.318, 5.973], [4.786, 5.798, 13.422], [7.74, 2.573, 9.846], [8.186, 1.873, 11.243], [1.818, 5.143, 10.697], [8.426, 7.992, 5.476], [4.07, 1.564, 10.859], [5.288, 4.583, 12.466], [3.906, 7.888, 7.882], [4.666, 8.033, 12.09], [9.047, 0.356, 5.348], [1.273, 0.52, 8.358], [5.052, 3.951, 6.502], [8.095, 9.594, 5.85], [8.754, 8.41, 8.414], [5.447, 4.806, 10.845], [5.111, 8.303, 10.539], [3.278, 2.464, 9.741], [2.573, 0.771, 5.818], [4.541, 2.48, 6.953], [5.128, 10.182, 5.983], [1.295, 0.426, 12.184], [1.621, 10.263, 13.664], [8.787, 8.264, 11.581], [9.558, 4.999, 14.055], [6.558, 5.551, 9.893], [5.652, 9.845, 10.6], [5.282, 0.69, 11.481], [2.819, 3.963, 10.172], [0.575, 4.437, 11.434], [2.347, 10.496, 7.254], [7.44, 6.738, 14.816], [4.578, 6.407, 7.733], [8.116, 3.004, 8.374], [7.566, 2.481, 7.064], [6.151, 7.142, 10.048], [9.805, 0.364, 20.225], [7.896, 7.128, 7.901], [5.435, 1.147, 6.665], [3.135, 2.264, 6.157], [9.962, 4.317, 6.945], [8.855, 2.86, 12.295], [4.354, 2.448, 8.56], [2.32, 7.533, 7.643], [6.473, 6.124, 5.975], [8.878, 5.3, 6.222], [1.109, 0.936, 5.138], [3.948, 8.351, 9.427], [0.96, 6.769, 8.118], [9.624, 3.639, 8.392], [4.681, 8.892, 6.868], [5.628, 5.337, 7.125], [1.922, 1.774, 9.175], [3.78, 10.468, 5.059], [10.167, 9.083, 11.87], [6.742, 1.348, 11.753], [0.823, 10.078, 9.629], [5.823, 5.678, 21.93], [7.078, 2.176, 23.512], [9.391, 7.345, 17.975], [6.138, 7.124, 16.419], [8.546, 5.68, 22.117], [5.823, 2.176, 21.93], [5.786, 0.427, 23.887], [5.672, 2.961, 16.928], [5.784, 7.433, 23.886], [2.638, 6.102, 19.374], [1.807, 3.48, 19.585], [9.809, 4.02, 20.219], [0.531, 3.928, 23.878], [9.662, 7.428, 22.405], [4.945, 8.004, 15.033], [4.731, 7.577, 20.234], [4.545, 0.459, 20.286], [5.659, 9.433, 19.763], [0.231, 5.151, 15.622], [7.08, 9.175, 23.512], [6.24, 4.931, 16.192], [3.298, 2.179, 22.126], [5.826, 9.173, 21.928], [9.66, 3.928, 22.404], [0.532, 0.428, 23.879], [9.967, 9.289, 18.178], [8.548, 9.177, 22.118], [4.432, 3.847, 20.346], [7.626, 8.802, 12.62], [4.41, 7.431, 22.416], [7.887, 6.137, 18.752], [8.227, 7.426, 23.935], [2.972, 3.928, 23.938], [8.95, 4.231, 16.415], [5.784, 3.93, 23.887], [0.946, 3.186, 15.492], [8.225, 3.928, 23.93], [1.822, 9.177, 23.512], [2.175, 8.862, 18.498], [0.53, 7.428, 23.879], [7.479, 9.873, 19.518], [10.494, 5.453, 18.012], [3.471, 2.177, 19.742], [6.779, 1.007, 17.228], [0.323, 2.119, 19.714], [0.574, 5.672, 21.922], [2.074, 5.41, 14.589], [1.824, 5.676, 23.51], [7.079, 5.678, 23.512], [6.684, 3.73, 18.532], [4.844, 6.171, 17.727], [10.205, 7.104, 16.049], [9.661, 0.429, 22.406], [3.295, 9.181, 22.126], [2.971, 0.429, 23.941], [3.296, 5.68, 22.124], [0.57, 2.176, 21.924], [8.227, 0.427, 23.933], [4.412, 0.429, 22.417], [10.402, 7.388, 19.957], [8.628, 4.226, 18.39], [3.619, 7.553, 18.516], [0.822, 9.457, 19.764], [4.412, 3.93, 22.415], [2.393, 8.849, 13.638], [8.618, 0.331, 18.295], [7.873, 8.201, 16.881], [0.572, 9.173, 21.924], [8.544, 2.177, 22.118], [1.824, 2.178, 23.51], [2.97, 7.428, 23.939], [0.928, 5.432, 19.844], [8.926, 8.424, 14.779], [2.543, 6.112, 11.784], [5.794, 9.084, 13.55], [4.233, 2.166, 18.003], [7.579, 4.653, 14.784], [9.006, 2.249, 18.649], [0.529, 1.273, 15.899], [6.94, 2.456, 15.221], [3.169, 6.921, 13.416], [9.222, 4.823, 11.931], [2.222, 1.099, 14.511], [4.838, 0.189, 12.973], [0.261, 10.065, 14.608], [5.738, 5.408, 19.636], [4.155, 3.456, 12.81], [9.002, 0.832, 16.13], [7.118, 10.152, 14.835], [4.107, 3.276, 15.668], [5.236, 8.724, 17.925], [0.688, 1.23, 17.802], [1.878, 0.759, 20.043], [9.166, 6.858, 12.233], [2.856, 3.285, 14.331]]}, "structure_after_r2SCAN": {"cell_angstrom": [10.5, 10.5, 29.0], "elements": "O O Si O O O O O O O Si O O O Si Si O O Si Si O O Si Si O O Si O Si Si O Si Si Si Si Si O Si Si O Si O Si O O O O O Si O O O O O O Si O O O O O O O Si O O Si O O O O O O Hf Hf Hf O O O Hf O O O O O Hf O O O Hf Hf Hf O O O Hf O O O O O Hf O O O O O O O Hf O O O O Hf O Hf O O Hf Hf O O O Hf O O O O O Hf O Hf Hf Hf Hf O Hf O O O Hf O Hf Y O Zr O Zr O Zr O Zr Zr O O O Y O O O O O O O O Zr", "tags": "10100010110100101111011010000011100011111111101011110000100000100001011122112221211122111112122221211212212122121111121221112222222111121112222111111111111111111111111", "positions_angstrom": [[8.524, 8.589, 9.996], [10.096, 2.97, 5.983], [0.245, 10.368, 11.085], [10.276, 7.886, 8.106], [8.275, 9.634, 7.463], [0.673, 5.413, 7.224], [8.108, 5.261, 10.309], [6.567, 9.819, 5.318], [1.234, 6.17, 9.598], [9.387, 0.732, 10.898], [7.968, 6.648, 6.332], [6.981, 4.441, 12.88], [10.433, 0.871, 7.527], [6.603, 4.826, 8.324], [7.562, 1.055, 15.629], [10.237, 1.318, 5.973], [4.882, 5.781, 13.412], [7.77, 2.476, 9.802], [8.228, 1.828, 11.219], [1.872, 5.155, 10.682], [8.426, 7.992, 5.476], [4.075, 1.555, 10.844], [5.41, 4.59, 12.439], [3.906, 7.888, 7.882], [4.77, 8.031, 12.072], [9.047, 0.356, 5.348], [1.273, 0.52, 8.358], [5.052, 3.951, 6.502], [8.095, 9.594, 5.85], [8.754, 8.41, 8.414], [5.508, 4.833, 10.826], [5.17, 8.312, 10.514], [3.279, 2.461, 9.733], [2.573, 0.771, 5.818], [4.541, 2.48, 6.953], [5.128, 10.182, 5.983], [1.384, 0.398, 12.125], [1.775, 10.296, 13.609], [8.843, 8.249, 11.549], [9.698, 5.008, 13.971], [6.607, 5.565, 9.86], [5.694, 9.86, 10.582], [5.306, 0.708, 11.458], [2.863, 3.973, 10.156], [0.662, 4.433, 11.451], [2.347, 10.496, 7.254], [7.613, 6.79, 14.758], [4.578, 6.407, 7.733], [8.138, 2.961, 8.349], [7.579, 2.498, 7.023], [6.213, 7.159, 10.022], [10.017, 0.472, 20.112], [7.896, 7.128, 7.901], [5.435, 1.147, 6.665], [3.135, 2.264, 6.157], [9.962, 4.317, 6.945], [8.92, 2.842, 12.23], [4.354, 2.448, 8.56], [2.32, 7.533, 7.643], [6.473, 6.124, 5.975], [8.878, 5.3, 6.222], [1.109, 0.936, 5.138], [3.979, 8.346, 9.43], [0.96, 6.769, 8.118], [9.624, 3.639, 8.392], [4.681, 8.892, 6.868], [5.628, 5.337, 7.125], [1.912, 1.777, 9.18], [3.78, 10.468, 5.059], [10.244, 9.032, 11.863], [6.774, 1.349, 11.753], [0.85, 10.047, 9.608], [6.073, 5.792, 21.812], [7.327, 2.29, 23.394], [9.571, 7.459, 17.838], [6.341, 7.186, 16.354], [8.796, 5.795, 21.999], [6.073, 2.291, 21.812], [6.035, 0.542, 23.769], [5.848, 3.042, 16.858], [6.034, 7.547, 23.768], [2.842, 6.259, 19.314], [2.007, 3.596, 19.433], [10.016, 4.144, 20.118], [0.781, 4.043, 23.76], [9.912, 7.543, 22.287], [5.115, 8.047, 15.004], [4.946, 7.7, 20.119], [4.786, 0.573, 20.172], [5.896, 9.545, 19.646], [0.375, 5.199, 15.529], [7.33, 9.289, 23.394], [6.42, 5.003, 16.142], [3.548, 2.294, 22.008], [6.076, 9.288, 21.81], [9.91, 4.043, 22.286], [0.781, 0.542, 23.761], [10.177, 9.383, 18.047], [8.797, 9.292, 22.0], [4.644, 3.956, 20.234], [7.719, 8.821, 12.596], [4.66, 7.546, 22.298], [8.039, 6.261, 18.592], [8.477, 7.541, 23.817], [3.222, 4.043, 23.82], [9.106, 4.287, 16.338], [6.034, 4.045, 23.769], [1.103, 3.236, 15.427], [8.475, 4.043, 23.812], [2.072, 9.292, 23.394], [2.385, 8.996, 18.369], [0.78, 7.543, 23.761], [7.728, 9.911, 19.392], [10.674, 5.554, 17.897], [3.674, 2.282, 19.644], [6.965, 1.091, 17.164], [0.527, 2.238, 19.607], [0.824, 5.787, 21.804], [2.212, 5.457, 14.532], [2.074, 5.791, 23.392], [7.329, 5.793, 23.393], [6.868, 3.825, 18.458], [4.988, 6.254, 17.628], [10.354, 7.168, 15.922], [9.911, 0.544, 22.288], [3.545, 9.295, 22.008], [3.221, 0.544, 23.823], [3.546, 5.794, 22.006], [0.82, 2.291, 21.806], [8.477, 0.542, 23.815], [4.662, 0.544, 22.299], [10.597, 7.499, 19.84], [8.803, 4.325, 18.301], [3.822, 7.68, 18.4], [1.027, 9.57, 19.626], [4.662, 4.045, 22.297], [2.551, 8.884, 13.615], [8.842, 0.439, 18.191], [8.073, 8.335, 16.752], [0.822, 9.288, 21.806], [8.794, 2.292, 22.0], [2.074, 2.292, 23.392], [3.22, 7.543, 23.821], [1.134, 5.554, 19.712], [9.076, 8.515, 14.661], [2.638, 6.128, 11.736], [5.894, 9.141, 13.514], [4.423, 2.214, 17.908], [7.736, 4.72, 14.714], [9.187, 2.366, 18.568], [0.69, 1.323, 15.809], [7.08, 2.531, 15.144], [3.29, 6.946, 13.349], [9.281, 4.804, 11.855], [2.364, 1.151, 14.422], [4.86, 0.194, 12.943], [0.414, 10.103, 14.551], [5.926, 5.532, 19.523], [4.337, 3.413, 12.779], [9.158, 0.923, 16.021], [7.248, 10.244, 14.749], [4.259, 3.377, 15.631], [5.469, 8.803, 17.83], [0.8, 1.279, 17.725], [2.086, 0.877, 19.927], [9.195, 6.828, 12.166], [3.018, 3.358, 14.285]]}, "run_times": ["melt and quench of 2 cells with the learned potential PET-MAD, 64 runs (167 atoms): 2,131 to 6,857 s each on 4 vCPUs (AMD EPYC, Intel Xeon).", "r²SCAN relaxation, 127 runs (167 atoms): 118 to 1,053 s each on 16 vCPUs (AMD EPYC, Intel Xeon).", "HSE06 single point, 4 runs (167 atoms): 379 to 1,100 s each on 16 vCPUs (AMD EPYC)."]}